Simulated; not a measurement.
{"formula": "Ba3NpN4", "space_group": "Pmn2_1", "property": "orbital make-up of the electronic states", "method": {"name": "r²SCAN, with Löwdin's projections of the states", "program": "our DFT code", "known_error": "In our tests on 61 crystals, our DFT code and VASP agreed within 0.05 eV on a centre and 1 point on a share nine times in ten, but another choice of orbitals often changes a share by 10 to 60% of itself, and typically moves a centre by 0.1 eV, or by 0.3 for an early metal's d and 0.7 for a metal's p."}, "notes": ["Our DFT code projects the states on free atoms' orbitals, made orthogonal by Löwdin's method, and our own script averages over energy, so counts and shares are approximate.", "A shell's centre is the mean energy of the middle 80% of its filled states, over all its element's atoms, and its marks are the means around their 10% and 90% points. Its count includes its share of the bonds, so a formally empty shell has one too.", "What a shell has below the lowest energy that is counted, as in the 2s bands of N, O and F, is left out, so its count can be short.", "Energies are from the valence-band top, and states are counted down to −12 eV, or −17 for Ba 5p. A shell may have gaps between its marks, so its centre is a mean and needn't be a level. Weight in a distant band can pull a mark far out, and the centre too.", "In reality the 5f states of Np are much changed by spin–orbit coupling and by correlation, which are left out, so their figures are only a rough guide.", "The shares of the highest filled and the lowest empty state are means over any states that are degenerate with them. Those within 0.3 eV can differ, since a flatter band nearby can outweigh that state.", "The rest of the states lies in shells that aren't named, such as most elements' outer s, or in no orbital, as between the atoms. Most metals' empty p shells aren't projected on, so their neighbours' counts and shares take in part of that weight.", "The empty d shell of Ba is projected on for the shares, and not for the counts.", "The d shells of Ba and Np are wide enough to take in part of the neighbours' states, so their weight in the filled states can be too high.", "These states are calculated without spin–orbit coupling, which would split Ba 5p.", "The remaining notes are on the crystal's structure and ground state.", "A partly filled 5f shell has several states in r²SCAN, and a calculation can end in one that is up to 0.1 eV per atom above the lowest, with another gap and another ranking of the magnetic orders.", "The ground state's moments on neptunium are the spins alone, without the orbital moments that spin–orbit coupling brings. The real moments on neptunium, and their order, may be quite different, or they may vanish.", "r²SCAN puts the filled 5f levels of neptunium too high and the empty ones too low, so the real gap may be much wider than r²SCAN's.", "With spin–orbit coupling a gap in r²SCAN is usually too narrow, so it needn't be nearer the real one than the gap without.", "r²SCAN can choose the wrong magnetic order, or give one to a crystal that really has none."], "values": {"filled_shells": {"Ba 5p": {"electrons_per_atom": 5.9, "centre_eV": -12.98, "lower_mark_eV": -14.1, "upper_mark_eV": -11.3}, "Np 6d": {"electrons_per_atom": 2.2, "centre_eV": -2.85, "lower_mark_eV": -6.3, "upper_mark_eV": -1.7}, "Np 5f": {"electrons_per_atom": 3.9, "centre_eV": -1.52, "lower_mark_eV": -2.7, "upper_mark_eV": -0.5}, "N 2p": {"electrons_per_atom": 4.1, "centre_eV": -2.13, "lower_mark_eV": -3.2, "upper_mark_eV": -0.9}}, "shares_within_0.3_eV_of_the_valence_band_top_percent": {"N 2p": 71, "Ba 5d": 10, "Np 5f": 7, "Np 6d": 1, "the rest": 11}, "shares_within_0.3_eV_of_the_conduction_band_bottom_percent": {"Np 5f": 74, "Ba 5d": 10, "N 2p": 7, "Np 6d": 6, "the rest": 4}, "shares_of_the_highest_filled_state_percent": {"N 2p": 80, "Ba 5d": 4, "Np 5f": 4, "the rest": 12}, "shares_of_the_lowest_empty_state_percent": {"Np 5f": 72, "Ba 5d": 14, "Np 6d": 6, "N 2p": 4, "the rest": 4}}, "structure": {"cell": {"a": 10.995, "b": 5.489, "c": 5.462}, "sites": [["Ba", "2a", 0, 0.243, 0], ["Ba", "4b", 0.2498, 0.7459, 0.0008], ["Np", "2a", 0, 0.7292, 0.5187], ["N", "2a", 0, 0.3449, 0.4955], ["N", "2a", 0, 0.7347, 0.9063], ["N", "4b", 0.1804, 0.753, 0.4995]], "relaxed_in": "r²SCAN", "starting_structure": "a calculated one from the Alexandria database"}, "ground_state": {"method": "r²SCAN", "program": "our DFT code", "energy_above_hull_meV_per_atom": 6, "magnetic_order": "antiferromagnetic"}, "notes_on_the_results": {"notes": ["The highest energy at which Ba 5p holds most of the states is −11.95 eV, with no empty range between that and the next filled states."]}, "run_times": {"this_property": ["Our DFT code, r²SCAN single point with density of states, 2 runs (32 atoms, 48 k-points, 245-point k-mesh for the density of states, spin-polarised): 5.7 to 14 min each on 16 vCPUs (Intel Xeon).", "Of these, the runs added for the analysis of the shells (methods run: r²SCAN) used 3.7 vCPU-hours.", "Of these, the runs added for the analysis of the band edges (methods run: r²SCAN) used 92 vCPU-minutes.", "A calculation may also rest on runs that weren't added for it."]}}